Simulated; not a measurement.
{"title": "The residual resistivity of TiC (rock salt) with vacancies on sites of C, 5.8 for each 100 of all its sites, which is 12% of its C sites", "composition, at.%": {"Ti": 53.1, "C": 46.9}, "the perfect crystal": "TiC (rock salt), Fm-3m (225)", "series": ["The residual resistivity of TiC (rock salt) with vacancies on sites of C", "The residual resistivity of TiC (rock salt) with defects, about 6 for each 100 of all the crystal's sites", "The residual resistivity of carbides with vacancies on sites of C, about 6 for each 100 of all the crystal's sites"], "method": "The Kubo–Greenwood formula, summed by our own script on the levels and velocities of plane-wave PAW DFT in VASP 6.6.1, in r²SCAN, PBEsol and LDA, all on structures that PBEsol relaxed at 520 eV on 2×2×2 k-points. Each method has one self-consistent run on each cell, on 8 other inequivalent k-points, at 400 eV, with a Gaussian smearing of 0.1 eV and the PBE PAW datasets C and Ti_pv. The runs have no spin, and no moments were tried. A periodic cell conducts perfectly by itself, so each one's conductivity, as a mean over directions, was summed with an added scattering rate η of 0.1 to 0.5 eV (a Lorentzian's half width), and fitted to 1/(ρ + aη) + cη. The result is the cells' mean ρ, and the extrapolation is our own. The atoms are at rest, so it leaves out phonons, as well as grain boundaries, surfaces, spin–orbit coupling and localisation beyond the cell.", "structures found by": "Three supercells of different shapes each had 104 Ti and 104 C sites. In each, 12 random C atoms were taken out. Each cell was shaken and relaxed on the learned potential PET-MAD, and PBEsol then relaxed its atoms and its cell. The disorder is frozen in, and wasn't annealed. We didn't calculate whether the crystal would hold so much, or would hold it in this form, so a real film may instead have other defects, clusters or a second phase.", "our tests": "We compared about 680 of our results with about 3 defects for each 100 sites, in PBEsol, with the dilute limit by another method and program, which they needn't match exactly. In hosts with ample carriers, about 530 defects with no spin gave a median of 0.99 times that limit, with four fifths between 0.78 and 1.22 times, and all between 0.3 and 2.5. Another 70 weak scatterers, whose limit is under 5 µΩ·cm, gave 0.8 to 2.3 times, and 34 that were run with spin 0.2 to 1.9. In semimetals and other hosts with few carriers, 46 gave 0.1 to 3.3 times. That leaves out the cases that we call unresolved and ten whose guests lay in another place, and no larger amount was compared. The functionals share these errors, so their spread is no bound on them.", "lab check": "This method narrowly passed its lab check on crystals. r²SCAN (or PBEsol, for three with moments) was off by a factor of 1.32 on average, where our limit for passing is 1.35, against the measured residual resistivities of 21 crystals with 2 to 26% of vacancies or solutes. It gave 0.6 to 1.3 times the measured value, but 3.5 times for one nitride whose perfect crystal is unstable. It put in the right order all ten pairs that differ only in amount, and whose measured values differ by over 20%. None had interstitials or exchanged atoms, and none was of NiAl, TiN, Ru, Mo, Rh or Ir.", "results": {"r²SCAN": {"the residual resistivity, in µΩ·cm": 208, "the same from each cell alone, µΩ·cm": [203, 233, 187], "the same from η of 0.2 to 0.6 eV, µΩ·cm": 217, "the same for the perfect crystal, which should give zero, µΩ·cm": 3.3, "states at the Fermi level, per eV and atom": 0.23, "the perfect crystal's states there": 0.14}, "PBEsol": {"the residual resistivity, in µΩ·cm": 201, "the same from each cell alone, µΩ·cm": [185, 224, 192], "the same from η of 0.2 to 0.6 eV, µΩ·cm": 210, "the same for the perfect crystal, which should give zero, µΩ·cm": 7.7, "states at the Fermi level, per eV and atom": 0.25, "the perfect crystal's states there": 0.15}, "LDA": {"the residual resistivity, in µΩ·cm": 200, "the same from each cell alone, µΩ·cm": [183, 225, 193], "the same from η of 0.2 to 0.6 eV, µΩ·cm": 210, "the same for the perfect crystal, which should give zero, µΩ·cm": 8.7, "states at the Fermi level, per eV and atom": 0.25, "the perfect crystal's states there": 0.15}}, "the methods' range, as % of their mean": 4, "the resistivity over the number of defects for each 100 of all the sites, µΩ·cm": {"r²SCAN": 36, "PBEsol": 35, "LDA": 35}, "each element's rough share of the states at the Fermi level within the atoms' spheres, in r²SCAN, %": {"Ti": 88, "C": 12}, "the relaxed cells, in PBEsol": {"density, g/cm³": 4.89, "the perfect crystal's density, g/cm³": 5.01, "swelling over the perfect crystal with as many sites, % by volume (unsure by 0.5 points or more)": 0.1, "the largest principal strain of any cell against the perfect crystal, at equal volumes, % (unsure by up to 2 points)": 0.2, "rms move of the atoms from their sites, Å": 0.06, "shortest and typical distance from an atom of the first element to the nearest of the second, Å": {"C–C": [2.96, 3.02], "C–Ti": [2.01, 2.07], "Ti–Ti": [2.87, 2.96]}}, "the first cell": {"vectors, Å": [[6.461, -8.595, 6.461], [-10.749, -6.44, -0.011], [4.291, -6.444, -10.751]], "atoms, Å": [["C", -2.13, -17.21, -4.33], ["C", -2.13, -8.57, -8.61], ["C", 8.59, -12.91, -2.15], ["C", 0.0, -17.21, -2.15], ["C", 2.14, -10.74, -6.44], ["C", 4.31, -8.58, -6.45], ["C", -4.3, -12.88, -6.46], ["C", -0.01, -15.05, -4.32], ["C", 2.15, -12.89, -4.3], ["C", 4.3, -10.74, -4.3], ["C", -4.27, -15.04, -4.32], ["C", 2.16, -15.04, -2.15], ["C", 4.31, -12.9, -2.15], ["C", 6.44, -10.75, -2.14], ["C", -2.15, -15.03, -2.17], ["C", -4.32, -8.61, -6.46], ["C", 4.31, -15.04, 0.01], ["C", 6.47, -12.9, 0.0], ["C", -2.13, -17.2, 0.0], ["C", -2.16, -10.75, -6.45], ["C", 0.0, -8.58, -6.47], ["C", 2.16, -6.42, -6.45], ["C", -2.15, -12.9, -4.32], ["C", 0.0, -10.74, -4.29], ["C", 2.15, -8.57, -4.28], ["C", 4.29, -6.43, -4.3], ["C", -4.31, -10.73, -4.32], ["C", 0.0, -12.87, -2.14], ["C", 2.13, -10.72, -2.13], ["C", 4.29, -8.58, -2.14], ["C", -4.31, -12.88, -2.15], ["C", 0.01, -15.04, 0.0], ["C", 2.14, -12.87, 0.01], ["C", 4.29, -10.74, 0.02], ["C", -4.29, -15.03, 0.0], ["C", -4.3, -6.44, -4.29], ["C", 4.3, -12.89, 2.18], ["C", 6.43, -10.74, 2.18], ["C", -2.14, -15.04, 2.15], ["C", -2.15, -8.57, -4.29], ["C", -0.01, -6.44, -4.31], ["C", 2.16, -4.31, -4.3], ["C", -6.46, -8.6, -4.32], ["C", -2.13, -10.72, -2.15], ["C", 0.0, -8.55, -2.13], ["C", -6.46, -10.75, -2.17], ["C", -2.14, -12.87, 0.0], ["C", 2.09, -8.57, 0.01], ["C", 4.29, -6.45, 0.01], ["C", -4.29, -10.73, -0.01], ["C", 0.0, -12.86, 2.15], ["C", 2.14, -10.72, 2.16], ["C", 4.29, -8.59, 2.19], ["C", -4.3, -12.88, 2.17], ["C", -6.43, -6.45, -2.15], ["C", 2.18, -12.91, 4.32], ["C", -4.31, -15.01, 4.32], ["C", -4.28, -8.56, -2.13], ["C", 0.0, -4.33, -2.14], ["C", -8.61, -8.6, -2.16], ["C", -2.12, -8.55, -0.01], ["C", 2.14, -4.34, -0.02], ["C", -6.44, -8.58, 0.0], ["C", -2.09, -10.71, 2.12], ["C", 2.14, -6.46, 2.15], ["C", -6.44, -10.74, 2.17], ["C", -2.16, -12.89, 4.31], ["C", 0.02, -10.73, 4.28], ["C", 2.17, -8.59, 4.31], ["C", -0.02, -17.2, -6.44], ["C", -6.45, -4.3, -0.01], ["C", 6.48, -17.19, -4.31], ["C", 8.61, -15.02, -4.3], ["C", -2.15, -4.34, -0.03], ["C", -0.02, -2.15, -0.02], ["C", -8.59, -6.43, -0.01], ["C", -4.29, -8.58, 2.15], ["C", -2.12, -6.46, 2.12], ["C", 0.0, -4.32, 2.15], ["C", -4.29, -15.04, -8.6], ["C", 2.14, -15.03, -6.45], ["C", 4.31, -12.9, -6.46], ["C", 6.47, -10.75, -6.44], ["C", 2.14, -17.2, -4.3], ["C", 4.3, -15.04, -4.3], ["C", 6.48, -12.91, -4.28], ["C", -2.13, -12.9, -8.61], ["C", -0.01, -10.74, -8.62], ["C", 2.13, -8.58, -8.61], ["C", 4.28, -6.42, -8.6], ["C", -4.33, -10.74, -8.61], ["C", -0.02, -12.9, -6.46], ["Ti", 6.35, -12.89, -6.45], ["Ti", 2.24, -19.32, -4.29], ["Ti", 4.3, -17.17, -4.26], ["Ti", 6.47, -15.05, -4.39], ["Ti", 8.5, -12.9, -4.18], ["Ti", -0.03, -12.89, -8.49], ["Ti", 2.15, -10.75, -8.59], ["Ti", 4.31, -8.61, -8.6], ["Ti", -2.15, -17.18, -6.44], ["Ti", 0.08, -15.04, -6.44], ["Ti", 2.16, -12.89, -6.43], ["Ti", 4.28, -10.72, -6.43], ["Ti", -0.02, -17.09, -4.31], ["Ti", 2.15, -15.02, -4.28], ["Ti", 4.29, -12.88, -4.26], ["Ti", 6.45, -10.72, -4.31], ["Ti", 0.03, -19.32, -2.13], ["Ti", 2.13, -17.2, -2.15], ["Ti", 4.2, -15.04, -2.15], ["Ti", 6.42, -12.79, -2.13], ["Ti", -4.31, -12.88, -8.59], ["Ti", -2.13, -10.75, -8.62], ["Ti", -0.02, -8.68, -8.58], ["Ti", 2.27, -6.43, -8.58], ["Ti", -4.38, -15.04, -6.45], ["Ti", -2.16, -12.81, -6.44], ["Ti", 0.01, -10.73, -6.44], ["Ti", 2.13, -8.6, -6.46], ["Ti", 4.31, -6.53, -6.44], ["Ti", -2.16, -15.02, -4.2], ["Ti", -0.01, -12.89, -4.31], ["Ti", 2.16, -10.75, -4.32], ["Ti", 4.28, -8.59, -4.27], ["Ti", -2.12, -17.18, -2.13], ["Ti", 0.0, -15.03, -2.15], ["Ti", 2.13, -12.88, -2.14], ["Ti", 4.31, -10.74, -2.16], ["Ti", 0.01, -17.1, 0.0], ["Ti", 2.15, -15.04, -0.01], ["Ti", 4.3, -12.9, -0.02], ["Ti", 6.45, -10.72, 0.01], ["Ti", -4.22, -10.73, -6.46], ["Ti", -2.14, -8.59, -6.47], ["Ti", -0.01, -6.45, -6.4], ["Ti", 2.03, -4.29, -6.46], ["Ti", -4.29, -12.88, -4.33], ["Ti", -2.15, -10.73, -4.31], ["Ti", 0.0, -8.59, -4.31], ["Ti", 2.17, -6.43, -4.4], ["Ti", -4.29, -15.04, -2.14], ["Ti", -2.13, -12.88, -2.14], ["Ti", 0.0, -10.76, -2.26], ["Ti", 2.15, -8.69, -2.15], ["Ti", 4.4, -6.46, -2.14], ["Ti", -2.17, -15.04, 0.01], ["Ti", 0.01, -12.97, 0.0], ["Ti", 2.23, -10.74, 0.01], ["Ti", 4.32, -8.59, -0.02], ["Ti", -2.12, -17.18, 2.13], ["Ti", -0.02, -15.05, 2.15], ["Ti", 2.18, -12.88, 2.15], ["Ti", 4.32, -10.75, 2.07], ["Ti", -6.46, -10.75, -4.21], ["Ti", -4.31, -8.61, -4.33], ["Ti", -2.17, -6.45, -4.41], ["Ti", -0.02, -4.28, -4.28], ["Ti", -4.3, -10.75, -2.17], ["Ti", -2.16, -8.67, -2.16], ["Ti", 0.01, -6.43, -2.27], ["Ti", 2.14, -4.21, -2.13], ["Ti", -4.28, -12.9, -0.01], ["Ti", -2.23, -10.75, 0.02], ["Ti", 0.0, -8.57, -0.12], ["Ti", 2.22, -6.45, 0.1], ["Ti", -4.3, -15.05, 2.15], ["Ti", -2.13, -12.89, 2.12], ["Ti", 0.0, -10.84, 2.23], ["Ti", 2.26, -8.6, 2.17], ["Ti", 4.33, -6.44, 2.08], ["Ti", -2.15, -15.03, 4.3], ["Ti", 0.02, -12.91, 4.32], ["Ti", 2.07, -10.74, 4.28], ["Ti", 4.35, -8.6, 4.32], ["Ti", -6.44, -8.58, -2.15], ["Ti", -4.38, -6.44, -2.26], ["Ti", -2.16, -4.28, -2.13], ["Ti", 0.08, -2.14, -2.16], ["Ti", -6.46, -10.74, -0.02], ["Ti", -4.3, -8.67, -0.04], ["Ti", -2.16, -6.46, 0.11], ["Ti", -0.01, -4.22, -0.02], ["Ti", -4.33, -10.74, 2.17], ["Ti", -2.23, -8.6, 2.14], ["Ti", 0.01, -6.35, 2.24], ["Ti", 2.18, -4.28, 2.17], ["Ti", -4.19, -12.88, 4.21], ["Ti", -2.14, -10.74, 4.32], ["Ti", -0.02, -8.6, 4.4], ["Ti", -8.6, -8.59, 0.0], ["Ti", -6.54, -6.44, -0.01], ["Ti", -4.27, -4.21, -0.03], ["Ti", -2.16, -2.13, 0.11], ["Ti", 0.0, -0.09, -0.02], ["Ti", -6.44, -8.58, 2.04]]}, "run_times": ["relaxations with the learned potential PET-MAD, and not DFT, 4 runs (196 to 208 atoms): 20 to 27 s each on 4 vCPUs (Intel Xeon).", "PBEsol relaxation, in VASP, 8 runs (196 to 208 atoms): 417 to 2,440 s each on 32 vCPUs (AMD EPYC).", "r²SCAN single point with optical matrix elements, in VASP, 6 runs (196 to 208 atoms): 1,675 to 3,644 s each on 32 vCPUs (AMD EPYC, Intel Xeon).", "PBEsol single point with optical matrix elements, in VASP, 6 runs (196 to 208 atoms): 1,288 to 2,809 s each on 32 vCPUs (AMD EPYC).", "LDA single point with optical matrix elements, in VASP, 6 runs (196 to 208 atoms): 1,264 to 2,188 s each on 32 vCPUs (AMD EPYC, Intel Xeon)."]}